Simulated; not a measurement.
{"formula": "C38H8F20Mo2N2O8", "space_group": "P-1", "property": "electric field gradients and quadrupole couplings", "method": {"name": "r²SCAN+rVV10", "program": "dft", "known_error": "In our tests on 74 crystals, 83 quadrupole couplings of various elements lay typically 10% from the measured ones, and within 25% four times in five, though small ones can be far off."}, "notes": ["The gradients are for atoms at rest. Vzz is the tensor's principal value of largest size. A coupling is the size of eQVzz/h, for the isotope's tabulated quadrupole moment Q (Stone, IAEA, INDC(NDS)-0833, 2021). A site's number counts its element's sites in the structure's order.", "Our tests had no ²H, and no ¹⁴N in a molecule. Where water or a CH₃, NH₃ or NH₄ group turns, a measured coupling is an average, and can be far smaller.", "The remaining notes are on the crystal's structure and ground state.", "The gap in r²SCAN+rVV10 is typically 20 to 30% too narrow, by our tests."], "caution": "Some of these results are doubtful; see the notes after them.", "structure": {"cell": {"a": 8.714, "b": 9.53, "c": 11.055, "alpha": 99.99, "beta": 93.49, "gamma": 101.09}, "sites": [["N", "2i", 0.2465, 0.2514, 0.0164], ["H", "2i", 0.0769, 0.0843, 0.9149], ["H", "2i", 0.242, 0.902, 0.8999], ["H", "2i", 0.3834, 0.7614, 0.8947], ["H", "2i", 0.4322, 0.4048, 0.1133], ["Mo", "2i", 0.0515, 0.4138, 0.0205], ["C", "2i", 0.0531, 0.3301, 0.5649], ["C", "2i", 0.0799, 0.2945, 0.4423], ["C", "2i", 0.1097, 0.4829, 0.7751], ["C", "2i", 0.143, 0.4516, 0.6434], ["C", "2i", 0.1973, 0.1136, 0.9573], ["C", "2i", 0.2017, 0.3815, 0.3973], ["C", "2i", 0.2388, 0.7009, 0.1332], ["C", "2i", 0.2623, 0.5377, 0.596], ["C", "2i", 0.2927, 0.504, 0.4739], ["C", "2i", 0.2918, 0.0116, 0.9485], ["C", "2i", 0.3234, 0.9463, 0.2688], ["C", "2i", 0.3562, 0.8111, 0.2183], ["C", "2i", 0.3953, 0.2921, 0.0671], ["C", "2i", 0.3832, 0.107, 0.6699], ["C", "2i", 0.4198, 0.9745, 0.6212], ["C", "2i", 0.4323, 0.0509, 0.3493], ["C", "2i", 0.447, 0.0522, 0.0029], ["C", "2i", 0.4979, 0.1974, 0.0624], ["C", "2i", 0.5051, 0.7871, 0.2528], ["O", "2i", 0.0429, 0.5886, 0.8097], ["O", "2i", 0.1322, 0.7444, 0.074], ["O", "2i", 0.1427, 0.3991, 0.8444], ["O", "2i", 0.2437, 0.5667, 0.1211], ["F", "2i", -0.0063, 0.1771, 0.3687], ["F", "2i", 0.0616, 0.7552, 0.3911], ["F", "2i", 0.184, 0.9783, 0.2463], ["F", "2i", 0.2355, 0.3446, 0.2827], ["F", "2i", 0.2409, 0.1307, 0.6421], ["F", "2i", 0.3157, 0.8744, 0.5436], ["F", "2i", 0.3547, 0.6521, 0.6707], ["F", "2i", 0.3929, 0.1732, 0.4033], ["F", "2i", 0.4122, 0.5838, 0.4304], ["F", "2i", 0.4529, 0.337, 0.7917]], "relaxed_in": "r²SCAN+rVV10", "starting_structure": "a measured one from the Crystallography Open Database"}, "values": {"sites": {"N": {"Vzz_1e21_V_per_m2": -8.23, "asymmetry": 0.28, "Vzz_axis": "at 59° to its shortest bond (to C)", "isotope": "14N", "quadrupole_coupling_size_MHz": 4.07, "highest_NQR_line_MHz": 3.33}, "H1": {"Vzz_1e21_V_per_m2": 2.74, "asymmetry": 0.08, "isotope": "2H", "quadrupole_coupling_size_MHz": 0.189, "highest_NQR_line_MHz": 0.146}, "H2": {"Vzz_1e21_V_per_m2": 2.88, "asymmetry": 0.08, "isotope": "2H", "quadrupole_coupling_size_MHz": 0.199, "highest_NQR_line_MHz": 0.153}, "H3": {"Vzz_1e21_V_per_m2": 2.9, "asymmetry": 0.07, "isotope": "2H", "quadrupole_coupling_size_MHz": 0.2, "highest_NQR_line_MHz": 0.154}, "H4": {"Vzz_1e21_V_per_m2": 2.76, "asymmetry": 0.07, "isotope": "2H", "quadrupole_coupling_size_MHz": 0.191, "highest_NQR_line_MHz": 0.146}, "Mo": {"Vzz_1e21_V_per_m2": 4.61, "asymmetry": 0.35, "isotope": "95Mo", "quadrupole_coupling_size_MHz": 2.45, "highest_NQR_line_MHz": 0.719}, "C1": {"Vzz_1e21_V_per_m2": 3.93, "asymmetry": 0.64}, "C2": {"Vzz_1e21_V_per_m2": 4.08, "asymmetry": 0.42}, "C3": {"Vzz_1e21_V_per_m2": 2.38, "asymmetry": 0.47}, "C4": {"Vzz_1e21_V_per_m2": 0.63, "asymmetry": 0.79}, "C5": {"Vzz_1e21_V_per_m2": 3.06, "asymmetry": 0.67}, "C6": {"Vzz_1e21_V_per_m2": 3.83, "asymmetry": 0.62}, "C7": {"Vzz_1e21_V_per_m2": 1.97, "asymmetry": 0.8}, "C8": {"Vzz_1e21_V_per_m2": 4.07, "asymmetry": 0.6}, "C9": {"Vzz_1e21_V_per_m2": 4.26, "asymmetry": 0.36}, "C10": {"Vzz_1e21_V_per_m2": 2.84, "asymmetry": 0.11}, "C11": {"Vzz_1e21_V_per_m2": 3.7, "asymmetry": 0.77}, "C12": {"Vzz_1e21_V_per_m2": 0.56, "asymmetry": 0.36}, "C13": {"Vzz_1e21_V_per_m2": 3.23, "asymmetry": 0.71}, "C14": {"Vzz_1e21_V_per_m2": 4.13, "asymmetry": 0.41}, "C15": {"Vzz_1e21_V_per_m2": 3.93, "asymmetry": 0.63}, "C16": {"Vzz_1e21_V_per_m2": 4.26, "asymmetry": 0.39}, "C17": {"Vzz_1e21_V_per_m2": 3.23, "asymmetry": 0.37}, "C18": {"Vzz_1e21_V_per_m2": 2.79, "asymmetry": 0.13}, "C19": {"Vzz_1e21_V_per_m2": 3.72, "asymmetry": 0.75}, "O1": {"Vzz_1e21_V_per_m2": -10.9, "asymmetry": 0.77, "isotope": "17O", "quadrupole_coupling_size_MHz": 6.77, "highest_NQR_line_MHz": 1.86}, "O2": {"Vzz_1e21_V_per_m2": -11.3, "asymmetry": 0.83, "isotope": "17O", "quadrupole_coupling_size_MHz": 6.99, "highest_NQR_line_MHz": 1.9}, "O3": {"Vzz_1e21_V_per_m2": -11.4, "asymmetry": 0.57, "isotope": "17O", "quadrupole_coupling_size_MHz": 7.08, "highest_NQR_line_MHz": 2.01}, "O4": {"Vzz_1e21_V_per_m2": -11.5, "asymmetry": 0.75, "isotope": "17O", "quadrupole_coupling_size_MHz": 7.13, "highest_NQR_line_MHz": 1.97}, "F1": {"Vzz_1e21_V_per_m2": 29.4, "asymmetry": 0.14}, "F2": {"Vzz_1e21_V_per_m2": 28.7, "asymmetry": 0.15}, "F3": {"Vzz_1e21_V_per_m2": 29.0, "asymmetry": 0.2}, "F4": {"Vzz_1e21_V_per_m2": 29.2, "asymmetry": 0.14}, "F5": {"Vzz_1e21_V_per_m2": 29.3, "asymmetry": 0.13}, "F6": {"Vzz_1e21_V_per_m2": 29.0, "asymmetry": 0.17}, "F7": {"Vzz_1e21_V_per_m2": 28.6, "asymmetry": 0.14}, "F8": {"Vzz_1e21_V_per_m2": 29.2, "asymmetry": 0.13}, "F9": {"Vzz_1e21_V_per_m2": 29.2, "asymmetry": 0.13}, "F10": {"Vzz_1e21_V_per_m2": 28.9, "asymmetry": 0.2}}}, "ground_state": {"method": "r²SCAN+rVV10", "program": "dft", "energy_above_hull_meV_per_atom": 365, "magnetic_order": "none"}, "notes_on_the_results": {"notes": ["By Löwdin's projections, N's p orbital along the axis of Vzz holds 1.57 electrons, and the two across it 1.16 each on average. These counts move charge from anions to cations, so they compare only between sites with like neighbours, and to about 0.03 electron. In our tests such counts followed large changes of a gradient, but not always those of about 10%.", "Where the asymmetry is near 1, Vzz's sign and axis say little.", "The remaining notes are on the crystal's structure and ground state.", "Its volume ends 7% smaller than in the measured structure from which it began. The calculation leaves out thermal and zero-point expansion."]}, "run_times": {"this_property": ["r²SCAN+rVV10 single point with electric field gradients (78 atoms, 48 k-points): 50 s on 16 vCPUs (AMD EPYC).", "r²SCAN+rVV10 single point (78 atoms, 48 k-points): 90 s on 16 vCPUs (AMD EPYC).", "Together these used 37 vCPU-minutes."]}}